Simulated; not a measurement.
{"property": "hyperfine couplings of a paramagnetic defect, as ESR and ENDOR would see them", "host": "hafnon, HfSiO₄", "formula": "HfSiO4", "defect": "N on a site of O next to a vacancy of O", "symbol": "N_O–v_O", "charge": 0, "spin_S": "1/2", "method": "Every coupling is calculated by DFT, and not measured, in the plane-wave PAW program VASP 6.6.1 (a patched build), with the tensors as in Szász, Hornos, Marsman and Gali (Phys. Rev. B 88, 075202). Each is under its method's name: the screened hybrid HSE06; DD-PBE0, an unscreened hybrid with a share of 1/ε∞ = 0.269 of exact exchange (with ε∞ from r²SCAN in our DFT code); the meta-GGA r²SCAN; or the GGA PBEsol. With less exact exchange a trapped carrier tends to spread further. The cell has 180 sites, on r²SCAN's lattice from our DFT code, with the Γ point alone, a cutoff of 400 eV and the PAW files Hf_sv, N, O and Si_GW. The starting structure and the spin came from an earlier search over sites, shapes and spins, in r²SCAN and HSE06 in our DFT code. HSE06 relaxed it at that spin, aiming at forces under 0.05 eV/Å. Each method was then made self-consistent at that one structure and spin, from HSE06's orbitals. The contact term includes VASP's perturbative term for the core's polarisation at N and O, which VASP finds with a GGA's potential in every method. It leaves out the frozen core's polarisation at Hf and Si. No quadrupole coupling is given for Hf, as the field gradient there depends too much on the PAW file or on spin–orbit coupling. The calculation is scalar-relativistic, with no spin–orbit coupling, and so has no g shift and no orbital term. It has no vibrations either. Nuclear spins, moments and abundances are from EasySpin's table, after Stone (IAEA INDC(NDS)-0658 and 0650).", "lab_check": "For nuclei other than transition-metal guests' own, the method passed its check against 73 measured couplings of 45 centres: HSE06's median error in a coupling's size was 7%, with 65 within 30%. DD-PBE0's was 7%, r²SCAN's 10% and PBEsol's 19%. HSE06's median error in 16 measured quadrupole couplings' sizes was 8%, and 58 of 71 centres had the point group of their source's model. Signs weren't checked, and many of the measured values were read from abstracts or from others' tables. Another 8 measured centres have no finished calculation.", "known_error": "In tests in HSE06 on a few centres, the largest coupling of the atom with the most spin changed by up to 7% in a cell twice as large (5 centres, in SiC, AlN, Si₃N₄ and HfO₂), by up to 3% with a higher cutoff and finer grids (9 centres), and by under 1% when relaxed further (10). In the first two of those tests, weaker couplings changed by up to 11% and 6%. All of those were at the Γ point. For five more centres in smaller cells of InGaZnO₄, In₂O₃ and ZnO, three of them at a mean-value point, the higher cutoff and finer grids changed none by over 4%. In narrower gaps the spin reaches further, and the errors are larger: for Se⁺ in Si, in PBEsol, 512 sites on a mesh changed the nearest Si's coupling by about 20%, and a weaker one by over a factor of two. Each PAW file was tested on a few small radicals or free ions, against all-electron X2C in PySCF in the same functional, with the coupling's operator by our own code. Each isotope below has VASP's error in a for the worst test with s-like spin, and for the worst with pure p or d spin, whose a comes from polarisation alone, where there was such a test. Those errors are percentages of the all-electron HSE06 value, and a positive one lies on the side away from zero. With p or d spin, much of r²SCAN's and PBEsol's difference from HSE06 in a is this error in the core's treatment, so b and the atoms' spins compare the functionals more fairly. The field gradients weren't tested in that way. Quadrupole couplings of B, Zn, Ga, Ge and In may be somewhat off. Searching 61 defects again, with three times the random moves, found a lower state at 7 of their 183 stable charges (4%).", "definitions": "Couplings are for H = S·A·I, with the state's whole spin S, and include the sign of the isotope's magnetic moment. The isotropic part a is the contact term. The axial part b is half of the dipolar principal value of largest size, so an axial tensor has a + 2b along its axis and a − b across it. At g = 2, 28.0 MHz splits a line by 1 mT. Vzz is the electric field gradient's principal value of largest size, and η is |Vxx − Vyy|/|Vzz|. In the methods other than HSE06, b and Vzz are from the principal values whose axes lie nearest to HSE06's. An atom's spin is the net spin, in electrons, of all the space that is nearer to it than to any other atom, so a vacancy's is shared among its neighbours. The parts by angular momentum are those within its PAW sphere, which misses much of a diffuse orbital and can take in some of a neighbour's. Places are in Å from the defect's middle. They and the axes are in the Cartesian frame of the primitive cell below. A small v is a vacancy.", "notes": ["In the search this charge was never the lowest, at any Fermi level in the gap, so it would be seen only out of equilibrium, as after light or irradiation."], "structure_in_HSE06": {"in_words": "One N lies on a 3-fold site of O, with 1 Si at 1.63 Å and 2 Hf at 2.11 Å. A 3-fold site of O is empty, 2.34 Å from the N.", "atoms_as_element_x_y_z_spin": ["N 0.00 -1.17 0.05 0.11", "Si 0.00 -0.06 -1.15 0.46", "Hf 0.00 -3.25 0.37 0.02", "Hf 0.00 -0.16 1.90 0.03", "Hf 0.00 3.34 0.35 0.11", "O 0.00 2.00 2.14 0.03", "O 0.00 -2.16 2.35 0.00", "O 1.21 0.00 -2.24 0.04", "O -1.22 0.00 -2.24 0.04", "O -1.20 3.21 -1.51 0.03", "O 1.20 3.21 -1.51 0.03", "O -2.08 0.02 1.48 0.01", "O 2.08 0.02 1.48 0.01", "O -1.22 -3.33 -1.55 0.00", "O 1.22 -3.33 -1.55 0.00"]}, "spin_on_all_atoms_by_element": {"HSE06": {"Hf": 0.17, "N": 0.11, "O": 0.24, "Si": 0.47}, "DD-PBE0": {"Hf": 0.17, "N": 0.11, "O": 0.24, "Si": 0.47}, "r²SCAN": {"Hf": 0.18, "N": 0.12, "O": 0.25, "Si": 0.46}, "PBEsol": {"Hf": 0.19, "N": 0.12, "O": 0.26, "Si": 0.43}}, "isotopes": {"¹⁴N": {"I": "1", "γ/2π_MHz/T": 3.078, "Q_barn": 0.02044, "natural_abundance_percent": 99.632, "tests_on_radicals": {"with s-like spin": {"all_electron_a_in_HSE06_MHz": 127, "VASP's_error_percent": {"HSE06": 2, "r²SCAN": 13, "PBEsol": 5}}, "with pure p spin": {"all_electron_a_in_HSE06_MHz": 26.2, "VASP's_error_percent": {"HSE06": 6, "r²SCAN": 67, "PBEsol": 22}}, "VASP's_error_in_b_in_HSE06_percent": 3}}, "²⁹Si": {"I": "1/2", "γ/2π_MHz/T": -8.465, "natural_abundance_percent": 4.6832, "tests_on_radicals": {"with s-like spin": {"all_electron_a_in_HSE06_MHz": -416, "VASP's_error_percent": {"HSE06": 1, "r²SCAN": -5, "PBEsol": 2}}, "with pure p spin": {"all_electron_a_in_HSE06_MHz": -145, "VASP's_error_percent": {"HSE06": 3, "r²SCAN": -15, "PBEsol": 8}}, "VASP's_error_in_b_in_HSE06_percent": -1}}, "¹⁷⁷Hf": {"I": "7/2", "γ/2π_MHz/T": 1.728, "Q_barn": 3.37, "natural_abundance_percent": 18.6, "tests_on_radicals": {"with pure d spin": "none", "with s-like spin": {"all_electron_a_in_HSE06_MHz": 511, "VASP's_error_percent": {"HSE06": 10, "r²SCAN": 10, "PBEsol": 12}}, "VASP's_error_in_b_in_HSE06_percent": -7}}, "¹⁷O": {"I": "5/2", "γ/2π_MHz/T": -5.774, "Q_barn": -0.0256, "natural_abundance_percent": 0.038, "tests_on_radicals": {"with s-like spin": {"all_electron_a_in_HSE06_MHz": -275, "VASP's_error_percent": {"HSE06": 3, "r²SCAN": 15, "PBEsol": 6}}, "with pure p spin": {"all_electron_a_in_HSE06_MHz": -58.8, "VASP's_error_percent": {"HSE06": 5, "r²SCAN": 69, "PBEsol": 19}}, "VASP's_error_in_b_in_HSE06_percent": 2}}}, "about_the_shells": "No symmetry was imposed on the runs. The approximate point group has those of the crystal's operations that keep the nearby atoms within 0.07 Å (0.2 Å in a flexible network, if its bonds match), and the main spins and their couplings within 15%, in HSE06 or on a mesh if one was run. Spins and tensors are averaged over it, since the supercell and its k-point often have less symmetry than the defect. Where they split like nuclei by more than that, the group found is too low. A shell is the nuclei of one element that lie about as far from the defect's middle and whose principal values match within about 5% of the largest, by symmetry or by chance. Its values are their mean, and its place, neighbours and axis are those of one of them. Only the defect's own atoms, those with the most spin and the most strongly coupled are given, and none that lies nearly as close to the defect's image in the next cell. The values are for one frozen structure, whose spin can be gathered on fewer atoms than ESR finds. A real centre that hops or tunnels between like distortions shows their average, and one on another of the host's sites may differ.", "approximate_point_group": "Cs", "shells": [{"nucleus": "¹⁴N", "count": 1, "role": "the defect's own", "place_Å": "0.00 -1.17 0.05", "from_the_nearest_atom_with_the_most_spin_Å": 1.63, "neighbours": "1 Si at 1.63 Å and 2 Hf at 2.11 Å", "spin_on_each_atom": {"HSE06": 0.113, "DD-PBE0": 0.114, "r²SCAN": 0.116, "PBEsol": 0.115}, "spin_in_its_sphere_in_HSE06": {"s": 0.007, "p": 0.08}, "isotropic_a_MHz": {"HSE06": 16.8, "DD-PBE0": 17.0, "r²SCAN": 19.6, "PBEsol": 14.2}, "core's_part_of_a_in_HSE06_MHz": -5.93, "axial_b_MHz": {"HSE06": 6.47, "DD-PBE0": 6.49, "r²SCAN": 6.7, "PBEsol": 6.33}, "principal_values_in_HSE06_MHz": [29.7, 10.5, 10.0], "axis_of_b_in_HSE06": "0.00 0.99 -0.14", "quadrupole_coupling_eQVzz/h_MHz": {"HSE06": 1.19, "DD-PBE0": 1.2, "r²SCAN": 1.17, "PBEsol": 1.1}, "η_in_HSE06": 0.3}, {"nucleus": "²⁹Si", "count": 1, "role": "the one with the most spin in HSE06", "place_Å": "0.00 -0.06 -1.15", "neighbours": "1 N at 1.63 Å and 2 O at 1.64 Å", "spin_on_each_atom": {"HSE06": 0.462, "DD-PBE0": 0.463, "r²SCAN": 0.456, "PBEsol": 0.424}, "spin_in_its_sphere_in_HSE06": {"s": 0.033, "p": 0.1, "d": 0.025}, "isotropic_a_MHz": {"HSE06": -286, "DD-PBE0": -286, "r²SCAN": -314, "PBEsol": -269}, "axial_b_MHz": {"HSE06": -36.4, "DD-PBE0": -36.6, "r²SCAN": -36.3, "PBEsol": -33.0}, "principal_values_in_HSE06_MHz": [-359, -251, -249], "axis_of_b_in_HSE06": "0.00 0.93 0.36"}, {"nucleus": "¹⁷⁷Hf", "count": 1, "place_Å": "0.00 -3.25 0.37", "from_the_nearest_atom_with_the_most_spin_Å": 3.54, "neighbours": "1 N at 2.11 Å and 7 O at 2.12 to 2.33 Å", "spin_on_each_atom": {"HSE06": 0.022, "DD-PBE0": 0.021, "r²SCAN": 0.023, "PBEsol": 0.022}, "spin_in_its_sphere_in_HSE06": {"s": 0.002, "p": 0.002, "d": 0.019}, "isotropic_a_MHz": {"HSE06": 64.3, "DD-PBE0": 64.6, "r²SCAN": 65.5, "PBEsol": 65.9}, "axial_b_MHz": {"HSE06": 3.75, "DD-PBE0": 3.75, "r²SCAN": 3.74, "PBEsol": 4.09}, "principal_values_in_HSE06_MHz": [71.8, 60.7, 60.5], "axis_of_b_in_HSE06": "0.00 0.99 -0.12"}, {"nucleus": "¹⁷⁷Hf", "count": 1, "place_Å": "0.00 3.34 0.35", "from_the_nearest_atom_with_the_most_spin_Å": 3.71, "neighbours": "7 O at 2.04 to 2.23 Å", "spin_on_each_atom": {"HSE06": 0.113, "DD-PBE0": 0.112, "r²SCAN": 0.113, "PBEsol": 0.121}, "spin_in_its_sphere_in_HSE06": {"s": 0.001, "p": 0.004, "d": 0.04}, "isotropic_a_MHz": {"HSE06": 45.7, "DD-PBE0": 45.8, "r²SCAN": 46.1, "PBEsol": 55.6}, "axial_b_MHz": {"HSE06": 5.93, "DD-PBE0": 5.94, "r²SCAN": 5.91, "PBEsol": 6.55}, "principal_values_in_HSE06_MHz": [57.5, 40.9, 38.6], "axis_of_b_in_HSE06": "0.00 0.96 0.28"}, {"nucleus": "¹⁷O", "count": 2, "place_Å": "1.21 0.00 -2.24", "from_the_nearest_atom_with_the_most_spin_Å": 1.64, "neighbours": "1 Si at 1.64 Å and 2 Hf at 2.11 to 2.24 Å", "spin_on_each_atom": {"HSE06": 0.042, "DD-PBE0": 0.042, "r²SCAN": 0.043, "PBEsol": 0.043}, "spin_in_its_sphere_in_HSE06": {"s": 0.003, "p": 0.031}, "isotropic_a_MHz": {"HSE06": -25.2, "DD-PBE0": -25.3, "r²SCAN": -27.4, "PBEsol": -21.9}, "core's_part_of_a_in_HSE06_MHz": 5.18, "axial_b_MHz": {"HSE06": -6.88, "DD-PBE0": -6.92, "r²SCAN": -7.15, "PBEsol": -6.54}, "principal_values_in_HSE06_MHz": [-38.9, -18.5, -18.1], "axis_of_b_in_HSE06": "-0.29 0.65 0.70", "quadrupole_coupling_eQVzz/h_MHz": {"HSE06": -2.86, "DD-PBE0": -2.86, "r²SCAN": -2.69, "PBEsol": -2.63}, "η_in_HSE06": 0.86}, {"nucleus": "¹⁷⁷Hf", "count": 1, "place_Å": "0.00 -0.16 1.90", "from_the_nearest_atom_with_the_most_spin_Å": 3.05, "neighbours": "6 O at 2.05 to 2.26 Å and 1 N at 2.11 Å", "spin_on_each_atom": {"HSE06": 0.034, "DD-PBE0": 0.034, "r²SCAN": 0.032, "PBEsol": 0.041}, "spin_in_its_sphere_in_HSE06": {"d": 0.016}, "isotropic_a_MHz": {"HSE06": -15.9, "DD-PBE0": -16.2, "r²SCAN": -16.8, "PBEsol": -9.88}, "axial_b_MHz": {"HSE06": 1.44, "DD-PBE0": 1.44, "r²SCAN": 1.35, "PBEsol": 1.6}, "principal_values_in_HSE06_MHz": [-17.6, -17.0, -13.0], "axis_of_b_in_HSE06": "0.00 0.94 -0.33"}, {"nucleus": "¹⁷O", "count": 2, "place_Å": "-1.20 3.21 -1.51", "from_the_nearest_atom_with_the_most_spin_Å": 3.5, "neighbours": "1 Si at 1.63 Å and 2 Hf at 2.14 to 2.22 Å", "spin_on_each_atom": {"HSE06": 0.031, "DD-PBE0": 0.032, "r²SCAN": 0.032, "PBEsol": 0.032}, "spin_in_its_sphere_in_HSE06": {"s": 0.001, "p": 0.011}, "isotropic_a_MHz": {"HSE06": -7.4, "DD-PBE0": -7.49, "r²SCAN": -8.79, "PBEsol": -6.38}, "core's_part_of_a_in_HSE06_MHz": 1.92, "axial_b_MHz": {"HSE06": -2.69, "DD-PBE0": -2.71, "r²SCAN": -3.04, "PBEsol": -2.65}, "principal_values_in_HSE06_MHz": [-12.8, -4.77, -4.65], "axis_of_b_in_HSE06": "-0.21 0.96 -0.18", "quadrupole_coupling_eQVzz/h_MHz": {"HSE06": -2.59, "DD-PBE0": -2.59, "r²SCAN": -2.41, "PBEsol": -2.34}, "η_in_HSE06": 0.83}, {"nucleus": "²⁹Si", "count": 1, "place_Å": "0.00 3.18 3.30", "from_the_nearest_atom_with_the_most_spin_Å": 5.5, "neighbours": "4 O at 1.63 to 1.65 Å", "spin_on_each_atom": {"HSE06": 0.003, "DD-PBE0": 0.003, "r²SCAN": 0.003, "PBEsol": 0.003}, "spin_in_its_sphere_in_HSE06": {"s": 0.001, "p": 0.001, "d": 0.001}, "isotropic_a_MHz": {"HSE06": -11.7, "DD-PBE0": -11.6, "r²SCAN": -12.6, "PBEsol": -14.5}, "axial_b_MHz": {"HSE06": -0.51, "DD-PBE0": -0.51, "r²SCAN": -0.55, "PBEsol": -0.49}, "principal_values_in_HSE06_MHz": [-12.7, -11.3, -11.2], "axis_of_b_in_HSE06": "0.00 0.74 0.67"}], "agreement_between_methods": {"about": "Each is against HSE06. The overlap is 1 − Σ|s − s′|/Σ(|s| + |s′|) over all atoms, and is 1 where their spins are the same. The counts and the mean are over the shells above that have a principal value of 5 MHz or more in HSE06, and the mean is of the changes' sizes, in the principal value whose axis lies nearest to that of HSE06's largest. DD-PBE0 has nearly HSE06's share of exact exchange in this host, so their agreement is little test.", "DD-PBE0": {"overlap_of_the_atoms'_spins": 1.0, "shells_with_the_same_sign_of_a": "8 of 8", "same_strongest_shell": true, "mean_change_in_the_largest_principal_value_percent": 1}, "r²SCAN": {"overlap_of_the_atoms'_spins": 0.99, "shells_with_the_same_sign_of_a": "8 of 8", "same_strongest_shell": true, "mean_change_in_the_largest_principal_value_percent": 7}, "PBEsol": {"overlap_of_the_atoms'_spins": 0.96, "shells_with_the_same_sign_of_a": "8 of 8", "same_strongest_shell": true, "mean_change_in_the_largest_principal_value_percent": 14}}, "host_crystal": {"space_group": "I4_1/amd", "primitive_cell_Å": ["3.2906 3.2906 2.9854", "-3.2906 -3.2906 2.9854", "3.2906 -3.2906 -2.9854"], "supercell_matrix": [[3, 1, 1], [-1, 0, 2], [-2, -3, -2]], "nearest_image_Å": 13.7}, "run_times": ["a rough start in PBEsol or PBEsol+U, an HSE06 relaxation, and the couplings in HSE06 and then in the three other methods, in VASP (179 atoms): 10,935 s on 16 vCPUs (AMD EPYC)."]}